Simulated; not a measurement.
{"formula": "NH4InBr4", "space_group": "I4_1/a", "property": "relaxed structure and formation energy", "method": {"name": "r²SCAN+rVV10", "program": "dft", "known_error": "On molecular and organic crystals with hydrogen in our tests, none with a Hubbard U, it put 14 formation energies 0.1 eV per atom below their measured enthalpies, and made volumes 5% too small, on average. Its competing phases and elements may have used any of our builds. Put on one zero, their energies agreed within 0.13 meV per atom in nine of ten, but about one magnetic run in fifty ended in another state."}, "notes": ["A learned potential took the relaxation's first steps, and DFT finished it. No distortion of lower symmetry was looked for, except any that an order of spins or orbitals brings, so the crystal may be unstable against one.", "The hull is built from a list of measured and predicted phases of these elements, in the same method. Most of those were relaxed by a learned potential and then loosely by DFT, which in a few left the potential's cell as it was.", "The formation energy leaves out zero-point energy, which matters with so much hydrogen, and in our tests those of compounds rich in N–H bonds lay 0.06 to 0.19 eV per atom below their measured enthalpies.", "The cohesive energy is relative to free atoms, and not to free molecules.", "Our list of phases has no other structure of this formula, so none was compared.", "In a crystal of molecules, the gap in r²SCAN+rVV10 was typically 35 to 45% narrower than by G₀W₀ in our tests."], "values": {"formation_energy_eV_per_atom": -0.755, "energy_above_hull_meV_per_atom": 8, "cohesive_energy_eV_per_atom": 3.03, "band_gap_eV": 3.28, "gap_is_direct": true, "least_direct_gap_eV": 3.28, "density_g_per_cm3": 3.54, "volume_Å3_per_atom": 21.24, "magnetic_order": "none", "dimensions_of_bonding": 0, "is_polar": false, "nearest_neighbours_Å": {"N–H": 1.03, "H–Br": 2.49, "In–Br": 2.53}, "neighbours": {"N": "4 H at 1.03 Å", "H": "1 N at 1.03 Å, facing 1 Br at 2.49 Å (N–H···Br 156°)", "In": "4 Br at 2.53 Å [InBr₄ tetrahedron, angles 107 to 115°]", "Br": "1 H at 2.49 Å (bonded to another atom) and 1 In at 2.53 Å"}, "lowest_mixture_of_other_formulas": [{"formula": "NH4Br", "space_group": "P-43m", "share_of_atoms": 0.6, "formation_energy_eV_per_atom": -0.6, "structure_is_from": "the Materials Project"}, {"formula": "InBr3", "space_group": "C2/m", "share_of_atoms": 0.4, "formation_energy_eV_per_atom": -1.007, "structure_is_from": "the Materials Project"}], "energy_above_that_mixture_meV_per_atom": 8}, "structure": {"origin_choice": 2, "cell": {"a": 7.3, "c": 15.943}, "sites": [["N", "4a", 0, 0.25, 0.125], ["H", "16f", 0.0386, 0.1422, 0.1624], ["In", "4b", 0, 0.25, 0.625], ["Br", "16f", 0.1646, 0.4925, 0.7098]], "relaxed_in": "r²SCAN+rVV10", "before_relaxation": {"source": "a calculated one, made by putting other elements into a structure from the Materials Project or the Crystallography Open Database and relaxing it with the learned potential PET-OMat", "space_group": "I4_1/a", "origin_choice": 2, "cell": {"a": 7.606, "c": 16.505}, "sites": [["N", "4a", 0, 0.25, 0.125], ["H", "16f", 0.0316, 0.1439, 0.1615], ["In", "4b", 0, 0.25, 0.625], ["Br", "16f", 0.1469, 0.4897, 0.7098]]}}, "notes_on_the_results": {"notes": ["The strongest bonds, judged by their lengths, form separate NH₄ and InBr₄ groups, and the shortest contact between those is H–Br at 2.49 Å. Between atoms other than H it is N–Br at 3.37 Å.", "The formation energy is relative to N₂ molecules, H₂ molecules, fcc In and solid Br₂.", "The relaxed crystal is itself among the listed phases, one built by analogy with a form of NH₄InCl₄.", "No moments survive from a start with parallel spins.", "The band gap is direct, at Γ."]}, "run_times": {"relaxation_and_ground_state": ["r²SCAN+rVV10 single point (20 atoms, 3×3×3 k-mesh, spin-polarised): 16 s on 4 vCPUs (Intel Xeon).", "r²SCAN+rVV10 relaxation, 2 runs (20 atoms): 13 s (5×5×5 k-mesh, 2 steps) and 14 s (3×3×3 k-mesh, 8 steps) on 16 vCPUs (Intel Xeon).", "r²SCAN+rVV10 single point with band energies (20 atoms, 32 k-points, bands at 24 k-points): 7 s on 16 vCPUs (Intel Xeon).", "r²SCAN+rVV10 single point with band energies (20 atoms, 32 k-points, bands at 3 k-points): 10 s on 4 vCPUs (Intel Xeon).", "Together these used 11 vCPU-minutes."]}}